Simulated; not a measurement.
{"material": "amorphous Al₂Ti₂O₇ on GaN", "family": "amorphous insulators on GaN and silicon carbide", "design": {"channel": "GaN", "host": "Ti", "guest": "Al", "share": 0.5, "nitrogen": 0}, "what": "one periodic stack of amorphous Al₂Ti₂O₇ and GaN(0001), with two interfaces", "formula": "Al22Ga120Ti22H18N120O86", "method": "Quenched from the melt with the learned potential PET-MAD, and partly relaxed in r²SCAN with the channel's inner planes held. The barriers use this stack's line-up, HSE06 edges for the channel, and dielectric-dependent PBE0 edges for the vibrating glass. The channel is two mirrored halves, whose backs are capped with hydrogen and face each other across a gap.", "check_against_measurements": {"summary": "Barriers for holes were compared with 18 photoemission values from three groups, mostly of simple oxides on GaN. A change of insulator within one group's values was 0.63 eV off, against 1.03 eV for predicting no change, but among the metal oxides alone it was hardly better than predicting no change. Barriers for electrons failed the same check (1.6 eV off, no better than no change), and oxynitrides, the interface's own dipole and the other properties are unchecked.", "properties": {"barrier for holes": {"bar": "missed, with an error in a change of 0.63 eV, where 0.5 was allowed and predicting no change gives 1.03", "least_change_taken_as_resolved": "0.65 eV"}}, "failed": {"barrier for electrons": "an error in a change of 1.63 eV, against a bar of 0.50 and 1.60 for predicting no change"}}, "known_limit": "Against 12 measured cases on GaN and SiC, ten of this method's conduction edges were within about 0.8 eV, as often high as low. MgO's was about 3 eV too low, and that of an oxide of Al and Ti 1.5 eV too high. So a change in the barrier for electrons between insulators was no better than predicting none.", "caveats": ["By our own rule, a cell is partly crystallised if its cations' strongest Bragg peak is over half a perfect crystal's. Glassy ones have 0.15 to 0.4 of it, and some lie between.", "The hybrid's gaps of these glasses can miss those of real films by about 2 eV either way. Silica's is 9.9 eV against a measured 8.9 (Afanas'ev and Stesmans, 2000), and MgO's barriers on GaN are 2.3 eV for holes and 0.1 for electrons, against a measured 1.2 and 2.8 (Supardan and colleagues, 2019)."], "why_null": "On GaN, this method put the conduction edge about 3 eV too low for MgO, and 1.5 eV too high for an oxide of Al and Ti, so it gives no barrier for electrons for insulators like those.", "against_photoemission": "This very pair wasn't compared. In the check's Al₀.₆₄Ti₀.₃₆O₁.₆₈ on GaN, the insulator's conduction edge over the channel's valence edge is 1.55 eV above one group's measured value, and the barrier for holes is 0.66 eV above one group's measured value. This design may miss by another amount.", "quench_ps": 13.8, "partly_crystallised": false, "strongest_bragg_peak_of_the_cations": 0.298, "barriers_ev": {"electrons": null, "holes": 1.33}, "r2scan_gap_at_one_k_point_ev": 2.269, "largest_force_left_ev_angstrom": 0.162, "structure_from_learned_potential": {"lattice_angstrom": [[9.567, 5.524, 0.0], [-9.567, 5.524, 0.0], [0.0, 0.0, 45.597]], "sites_fractional": [["Ga", 0.995, 0.4972, 0.6166], ["Ga", 0.166, 0.839, 0.6176], ["Ga", 0.0024, 0.0055, 0.6135], ["Ga", 0.168, 0.3352, 0.6134], ["Ga", 0.3266, 0.6622, 0.6147], ["Ga", 0.3377, 0.1713, 0.6115], ["Ga", 0.5027, 0.5035, 0.6161], ["Ga", 0.6704, 0.8342, 0.6148], ["Ga", 0.4978, 0.0016, 0.6145], ["Ga", 0.6662, 0.3388, 0.6151], ["Ga", 0.8368, 0.668, 0.6177], ["Ga", 0.8322, 0.1665, 0.6149], ["N", 0.1613, 0.6694, 0.6028], ["N", 0.3305, 0.9994, 0.6003], ["N", 0.1679, 0.1691, 0.5996], ["N", 0.3363, 0.5011, 0.6005], ["N", 0.4986, 0.8315, 0.6027], ["N", 0.502, 0.3396, 0.5997], ["N", 0.6705, 0.6672, 0.6019], ["N", 0.8335, 0.0012, 0.6005], ["N", 0.6659, 0.1695, 0.6019], ["N", 0.8343, 0.5034, 0.601], ["N", 0.9996, 0.8357, 0.6021], ["N", 0.0002, 0.3345, 0.6013], ["Ga", 0.1651, 0.6671, 0.5592], ["Ga", 0.3322, 0.999, 0.5579], ["Ga", 0.1666, 0.1669, 0.5574], ["Ga", 0.3344, 0.5, 0.5581], ["Ga", 0.4998, 0.8328, 0.5588], ["Ga", 0.501, 0.335, 0.5577], ["Ga", 0.6676, 0.6661, 0.5589], ["Ga", 0.8333, 0.0001, 0.558], ["Ga", 0.6667, 0.1676, 0.5586], ["Ga", 0.8336, 0.5009, 0.5587], ["Ga", 0.9998, 0.8328, 0.559], ["Ga", 1.0, 0.3339, 0.5584], ["N", 0.0, 0.5, 0.5443], ["N", 0.1667, 0.8333, 0.5443], ["N", 0.0, 0.0, 0.5443], ["N", 0.1667, 0.3333, 0.5443], ["N", 0.3333, 0.6667, 0.5443], ["N", 0.3333, 0.1667, 0.5443], ["N", 0.5, 0.5, 0.5443], ["N", 0.6667, 0.8333, 0.5443], ["N", 0.5, 0.0, 0.5443], ["N", 0.6667, 0.3333, 0.5443], ["N", 0.8333, 0.6667, 0.5443], ["N", 0.8333, 0.1667, 0.5443], ["Ga", 0.0, 0.5, 0.5014], ["Ga", 0.1667, 0.8333, 0.5014], ["Ga", 0.0, 0.0, 0.5014], ["Ga", 0.1667, 0.3333, 0.5014], ["Ga", 0.3333, 0.6667, 0.5014], ["Ga", 0.3333, 0.1667, 0.5014], ["Ga", 0.5, 0.5, 0.5014], ["Ga", 0.6667, 0.8333, 0.5014], ["Ga", 0.5, 0.0, 0.5014], ["Ga", 0.6667, 0.3333, 0.5014], ["Ga", 0.8333, 0.6667, 0.5014], ["Ga", 0.8333, 0.1667, 0.5014], ["N", 0.1667, 0.6667, 0.4874], ["N", 0.3333, 1.0, 0.4874], ["N", 0.1667, 0.1667, 0.4874], ["N", 0.3333, 0.5, 0.4874], ["N", 0.5, 0.8333, 0.4874], ["N", 0.5, 0.3333, 0.4874], ["N", 0.6667, 0.6667, 0.4874], ["N", 0.8333, 1.0, 0.4874], ["N", 0.6667, 0.1667, 0.4874], ["N", 0.8333, 0.5, 0.4874], ["N", 0.0, 0.8333, 0.4874], ["N", 1.0, 0.3333, 0.4874], ["Ga", 0.1667, 0.6667, 0.4445], ["Ga", 0.3333, 1.0, 0.4445], ["Ga", 0.1667, 0.1667, 0.4445], ["Ga", 0.3333, 0.5, 0.4445], ["Ga", 0.5, 0.8333, 0.4445], ["Ga", 0.5, 0.3333, 0.4445], ["Ga", 0.6667, 0.6667, 0.4445], ["Ga", 0.8333, 1.0, 0.4445], ["Ga", 0.6667, 0.1667, 0.4445], ["Ga", 0.8333, 0.5, 0.4445], ["Ga", 0.0, 0.8333, 0.4445], ["Ga", 1.0, 0.3333, 0.4445], ["N", 0.0, 0.5, 0.4304], ["N", 0.1667, 0.8333, 0.4304], ["N", 0.0, 0.0, 0.4304], ["N", 0.1667, 0.3333, 0.4304], ["N", 0.3333, 0.6667, 0.4304], ["N", 0.3333, 0.1667, 0.4304], ["N", 0.5, 0.5, 0.4304], ["N", 0.6667, 0.8333, 0.4304], ["N", 0.5, 0.0, 0.4304], ["N", 0.6667, 0.3333, 0.4304], ["N", 0.8333, 0.6667, 0.4304], ["N", 0.8333, 0.1667, 0.4304], ["Ga", 0.0, 0.5, 0.3875], ["Ga", 0.1667, 0.8333, 0.3875], ["Ga", 0.0, 0.0, 0.3875], ["Ga", 0.1667, 0.3333, 0.3875], ["Ga", 0.3333, 0.6667, 0.3875], ["Ga", 0.3333, 0.1667, 0.3875], ["Ga", 0.5, 0.5, 0.3875], ["Ga", 0.6667, 0.8333, 0.3875], ["Ga", 0.5, 0.0, 0.3875], ["Ga", 0.6667, 0.3333, 0.3875], ["Ga", 0.8333, 0.6667, 0.3875], ["Ga", 0.8333, 0.1667, 0.3875], ["N", 0.1667, 0.6667, 0.3735], ["N", 0.3333, 1.0, 0.3735], ["N", 0.1667, 0.1667, 0.3735], ["N", 0.3333, 0.5, 0.3735], ["N", 0.5, 0.8333, 0.3735], ["N", 0.5, 0.3333, 0.3735], ["N", 0.6667, 0.6667, 0.3735], ["N", 0.8333, 1.0, 0.3735], ["N", 0.6667, 0.1667, 0.3735], ["N", 0.8333, 0.5, 0.3735], ["N", 0.0, 0.8333, 0.3735], ["N", 1.0, 0.3333, 0.3735], ["H", 0.3333, 1.0, 0.3511], ["H", 0.1667, 0.1667, 0.3511], ["H", 0.3333, 0.5, 0.3511], ["H", 0.5, 0.8333, 0.3511], ["H", 0.6667, 0.6667, 0.3511], ["H", 0.6667, 0.1667, 0.3511], ["H", 0.8333, 0.5, 0.3511], ["H", 0.0, 0.8333, 0.3511], ["H", 1.0, 0.3333, 0.3511], ["Ga", 0.9984, 0.4964, 0.998], ["Ga", 0.1685, 0.8316, 0.9987], ["Ga", 0.0082, 0.0019, 0.9999], ["Ga", 0.1737, 0.3351, 0.0008], ["Ga", 0.3377, 0.668, 0.0031], ["Ga", 0.3392, 0.1677, 0.0003], ["Ga", 0.5051, 0.5, 0.0032], ["Ga", 0.6696, 0.8339, 0.9988], ["Ga", 0.4993, 0.9963, 0.9986], ["Ga", 0.668, 0.3332, 0.9998], ["Ga", 0.8353, 0.6689, 0.0004], ["Ga", 0.8345, 0.1661, 0.9987], ["N", 0.1653, 0.6645, 0.0134], ["N", 0.3323, 0.9978, 0.0136], ["N", 0.1715, 0.1678, 0.0144], ["N", 0.3374, 0.5008, 0.0156], ["N", 0.5059, 0.8346, 0.0151], ["N", 0.504, 0.333, 0.0153], ["N", 0.6701, 0.6697, 0.0147], ["N", 0.8398, 0.0017, 0.0128], ["N", 0.6667, 0.165, 0.0133], ["N", 0.8334, 0.5014, 0.0139], ["N", 0.0045, 0.8337, 0.0138], ["N", 0.0034, 0.3309, 0.0133], ["Ga", 0.1654, 0.6662, 0.0565], ["Ga", 0.3332, 0.9994, 0.0564], ["Ga", 0.1674, 0.1668, 0.057], ["Ga", 0.3335, 0.4998, 0.0578], ["Ga", 0.5017, 0.8343, 0.0571], ["Ga", 0.5008, 0.3328, 0.0575], ["Ga", 0.6677, 0.6681, 0.0572], ["Ga", 0.8343, 0.0005, 0.0561], ["Ga", 0.6664, 0.1661, 0.0563], ["Ga", 0.8333, 0.5001, 0.0565], ["Ga", 0.0011, 0.8335, 0.0567], ["Ga", 0.0002, 0.3329, 0.0563], ["N", 0.0, 0.5, 0.071], ["N", 0.1667, 0.8333, 0.071], ["N", 0.0, 0.0, 0.071], ["N", 0.1667, 0.3333, 0.071], ["N", 0.3333, 0.6667, 0.071], ["N", 0.3333, 0.1667, 0.071], ["N", 0.5, 0.5, 0.071], ["N", 0.6667, 0.8333, 0.071], ["N", 0.5, 0.0, 0.071], ["N", 0.6667, 0.3333, 0.071], ["N", 0.8333, 0.6667, 0.071], ["N", 0.8333, 0.1667, 0.071], ["Ga", 0.0, 0.5, 0.1139], ["Ga", 0.1667, 0.8333, 0.1139], ["Ga", 0.0, 0.0, 0.1139], ["Ga", 0.1667, 0.3333, 0.1139], ["Ga", 0.3333, 0.6667, 0.1139], ["Ga", 0.3333, 0.1667, 0.1139], ["Ga", 0.5, 0.5, 0.1139], ["Ga", 0.6667, 0.8333, 0.1139], ["Ga", 0.5, 0.0, 0.1139], ["Ga", 0.6667, 0.3333, 0.1139], ["Ga", 0.8333, 0.6667, 0.1139], ["Ga", 0.8333, 0.1667, 0.1139], ["N", 0.1667, 0.6667, 0.128], ["N", 0.3333, 1.0, 0.128], ["N", 0.1667, 0.1667, 0.128], ["N", 0.3333, 0.5, 0.128], ["N", 0.5, 0.8333, 0.128], ["N", 0.5, 0.3333, 0.128], ["N", 0.6667, 0.6667, 0.128], ["N", 0.8333, 1.0, 0.128], ["N", 0.6667, 0.1667, 0.128], ["N", 0.8333, 0.5, 0.128], ["N", 0.0, 0.8333, 0.128], ["N", 1.0, 0.3333, 0.128], ["Ga", 0.1667, 0.6667, 0.1709], ["Ga", 0.3333, 1.0, 0.1709], ["Ga", 0.1667, 0.1667, 0.1709], ["Ga", 0.3333, 0.5, 0.1709], ["Ga", 0.5, 0.8333, 0.1709], ["Ga", 0.5, 0.3333, 0.1709], ["Ga", 0.6667, 0.6667, 0.1709], ["Ga", 0.8333, 1.0, 0.1709], ["Ga", 0.6667, 0.1667, 0.1709], ["Ga", 0.8333, 0.5, 0.1709], ["Ga", 0.0, 0.8333, 0.1709], ["Ga", 1.0, 0.3333, 0.1709], ["N", 0.0, 0.5, 0.1849], ["N", 0.1667, 0.8333, 0.1849], ["N", 0.0, 0.0, 0.1849], ["N", 0.1667, 0.3333, 0.1849], ["N", 0.3333, 0.6667, 0.1849], ["N", 0.3333, 0.1667, 0.1849], ["N", 0.5, 0.5, 0.1849], ["N", 0.6667, 0.8333, 0.1849], ["N", 0.5, 0.0, 0.1849], ["N", 0.6667, 0.3333, 0.1849], ["N", 0.8333, 0.6667, 0.1849], ["N", 0.8333, 0.1667, 0.1849], ["Ga", 0.0, 0.5, 0.2278], ["Ga", 0.1667, 0.8333, 0.2278], ["Ga", 0.0, 0.0, 0.2278], ["Ga", 0.1667, 0.3333, 0.2278], ["Ga", 0.3333, 0.6667, 0.2278], ["Ga", 0.3333, 0.1667, 0.2278], ["Ga", 0.5, 0.5, 0.2278], ["Ga", 0.6667, 0.8333, 0.2278], ["Ga", 0.5, 0.0, 0.2278], ["Ga", 0.6667, 0.3333, 0.2278], ["Ga", 0.8333, 0.6667, 0.2278], ["Ga", 0.8333, 0.1667, 0.2278], ["N", 0.1667, 0.6667, 0.2419], ["N", 0.3333, 1.0, 0.2419], ["N", 0.1667, 0.1667, 0.2419], ["N", 0.3333, 0.5, 0.2419], ["N", 0.5, 0.8333, 0.2419], ["N", 0.5, 0.3333, 0.2419], ["N", 0.6667, 0.6667, 0.2419], ["N", 0.8333, 1.0, 0.2419], ["N", 0.6667, 0.1667, 0.2419], ["N", 0.8333, 0.5, 0.2419], ["N", 0.0, 0.8333, 0.2419], ["N", 1.0, 0.3333, 0.2419], ["H", 0.3333, 1.0, 0.2642], ["H", 0.1667, 0.1667, 0.2642], ["H", 0.3333, 0.5, 0.2642], ["H", 0.5, 0.8333, 0.2642], ["H", 0.6667, 0.6667, 0.2642], ["H", 0.6667, 0.1667, 0.2642], ["H", 0.8333, 0.5, 0.2642], ["H", 0.0, 0.8333, 0.2642], ["H", 1.0, 0.3333, 0.2642], ["O", 0.2383, 0.6535, 0.7379], ["O", 0.4613, 0.9498, 0.9607], ["O", 0.8613, 0.9752, 0.9154], ["Ti", 0.5609, 0.7097, 0.782], ["Ti", 0.2196, 0.9322, 0.8725], ["Al", 0.4103, 0.6546, 0.8939], ["Al", 0.8123, 0.3223, 0.9434], ["O", 0.0665, 0.0145, 0.9599], ["O", 0.0557, 0.0186, 0.8032], ["O", 0.5464, 0.836, 0.755], ["Ti", 0.8741, 0.6679, 0.7769], ["Al", 0.7371, 0.9947, 0.9367], ["O", 0.8296, 0.0255, 0.7543], ["Al", 0.2905, 0.1982, 0.7268], ["O", 0.3286, 0.3249, 0.6955], ["O", 0.4637, 0.9989, 0.6537], ["O", 0.3504, 0.8841, 0.8509], ["Ti", 0.3526, 0.0025, 0.6807], ["Al", 0.5978, 0.7362, 0.8428], ["O", 0.1431, 0.2131, 0.7401], ["O", 0.2315, 0.3507, 0.9614], ["O", 0.3924, 0.5036, 0.8708], ["O", 0.9043, 0.9016, 0.7006], ["O", 0.3033, 0.2797, 0.8033], ["O", 0.7242, 0.5025, 0.761], ["Ti", 0.613, 0.279, 0.8357], ["O", 0.5216, 0.7923, 0.8689], ["O", 0.8682, 0.1295, 0.8682], ["O", 0.5134, 0.5013, 0.9622], ["O", 0.6324, 0.1559, 0.7473], ["O", 0.0261, 0.0291, 0.6547], ["O", 0.5307, 0.6563, 0.9204], ["Al", 0.3955, 0.2358, 0.7804], ["O", 0.6497, 0.3769, 0.6535], ["Al", 0.135, 0.9538, 0.7767], ["Al", 0.1983, 0.1833, 0.6702], ["O", 0.1008, 0.2205, 0.91], ["O", 0.6435, 0.0228, 0.9076], ["O", 0.3741, 0.8949, 0.708], ["Ti", 0.4125, 0.7709, 0.7248], ["O", 0.9929, 0.8242, 0.7572], ["O", 0.191, 0.0521, 0.6971], ["Al", 0.3711, 0.529, 0.9458], ["Ti", 0.0273, 0.8582, 0.937], ["O", 0.6405, 0.4303, 0.7048], ["Al", 0.1899, 0.1578, 0.827], ["O", 0.6867, 0.8443, 0.9588], ["O", 0.977, 0.5723, 0.7692], ["O", 0.333, 0.6559, 0.9627], ["Ti", 0.8664, 0.6923, 0.866], ["Ti", 0.2208, 0.2078, 0.9366], ["Al", 0.5188, 0.3519, 0.9422], ["O", 0.7229, 0.8496, 0.8161], ["O", 0.9292, 0.4373, 0.6549], ["O", 0.2554, 0.0504, 0.8427], ["O", 0.1696, 0.3163, 0.6542], ["O", 0.8003, 0.1552, 0.958], ["O", 0.1111, 0.4749, 0.8716], ["O", 0.4754, 0.6428, 0.8152], ["O", 0.4676, 0.1801, 0.6985], ["Ti", 0.5995, 0.5216, 0.7401], ["Ti", 0.704, 0.6725, 0.931], ["O", 0.1616, 0.8111, 0.9553], ["O", 0.8441, 0.7117, 0.9604], ["Al", 0.7516, 0.1721, 0.8843], ["O", 0.7302, 0.7286, 0.7641], ["O", 0.4244, 0.651, 0.6967], ["O", 0.8109, 0.3135, 0.9062], ["Ti", 0.6732, 0.0595, 0.7731], ["O", 0.9395, 0.9092, 0.8581], ["Al", 0.8975, 0.8917, 0.8202], ["O", 0.4713, 0.5589, 0.7586], ["Ti", 0.1962, 0.383, 0.8816], ["Ti", 0.0502, 0.537, 0.7345], ["Al", 0.4958, 0.3453, 0.6756], ["O", 0.3493, 0.1981, 0.6515], ["O", 0.8698, 0.7369, 0.9075], ["O", 0.4611, 0.3218, 0.7463], ["O", 0.7516, 0.3987, 0.8112], ["O", 0.3684, 0.1989, 0.9607], ["O", 0.8732, 0.6727, 0.6585], ["Ti", 0.9682, 0.0637, 0.8835], ["Ti", 0.8233, 0.5012, 0.6795], ["O", 0.3724, 0.0106, 0.8972], ["Ti", 0.258, 0.4808, 0.6801], ["O", 0.1228, 0.967, 0.9065], ["O", 0.7876, 0.3149, 0.6993], ["O", 0.6996, 0.8335, 0.655], ["O", 0.5272, 0.9668, 0.7991], ["Al", 0.6295, 0.2622, 0.7186], ["O", 0.3609, 0.7785, 0.9086], ["O", 0.6174, 0.1391, 0.8584], ["O", 0.8072, 0.1963, 0.7949], ["O", 0.9844, 0.3605, 0.7537], ["O", 0.8513, 0.5264, 0.8638], ["O", 0.6769, 0.9062, 0.7045], ["O", 0.833, 0.1427, 0.6547], ["O", 0.2697, 0.5059, 0.9145], ["Al", 0.8225, 0.9987, 0.6779], ["O", 0.0931, 0.4322, 0.6987], ["O", 0.6712, 0.644, 0.8631], ["O", 0.9555, 0.4568, 0.9604], ["O", 0.5361, 0.3506, 0.8575], ["O", 0.5075, 0.5212, 0.658], ["O", 0.9304, 0.16, 0.7013], ["O", 0.2751, 0.088, 0.7578], ["Al", 0.0373, 0.899, 0.6784], ["O", 0.1373, 0.2167, 0.8571], ["Ti", 0.3816, 0.9758, 0.8152], ["Al", 0.5342, 0.475, 0.8805], ["Al", 0.0248, 0.5571, 0.8565], ["Ti", 0.899, 0.3954, 0.7936], ["O", 0.018, 0.4848, 0.8213], ["Al", 0.9168, 0.2961, 0.6801], ["Ti", 0.9803, 0.1969, 0.7403], ["O", 0.3782, 0.3146, 0.9148], ["O", 0.1681, 0.8752, 0.6587], ["O", 0.6334, 0.4921, 0.9148], ["O", 0.6585, 0.3296, 0.9584], ["O", 0.23, 0.885, 0.7943], ["O", 0.96, 0.5907, 0.7081], ["O", 0.8863, 0.7236, 0.8156], ["Al", 0.3254, 0.8022, 0.9452], ["Al", 0.5881, 0.6887, 0.6791], ["O", 0.2626, 0.5905, 0.6518], ["Ti", 0.7715, 0.8553, 0.7298], ["Ti", 0.478, 0.9393, 0.8841], ["O", 0.4814, 0.1774, 0.8056], ["O", 0.0788, 0.7412, 0.8656], ["O", 0.6673, 0.6684, 0.7108]]}, "structure_after_r2scan": {"lattice_angstrom": [[9.567, 5.524, 0.0], [-9.567, 5.524, 0.0], [0.0, 0.0, 45.597]], "sites_fractional": [["Ga", 0.9939, 0.4961, 0.6171], ["Ga", 0.1668, 0.8389, 0.6174], ["Ga", 0.0029, 0.0054, 0.6128], ["Ga", 0.1672, 0.3342, 0.6136], ["Ga", 0.3252, 0.6606, 0.6151], ["Ga", 0.3373, 0.1719, 0.6115], ["Ga", 0.5022, 0.504, 0.6174], ["Ga", 0.6685, 0.8339, 0.6155], ["Ga", 0.4966, 0.0008, 0.615], ["Ga", 0.6654, 0.3399, 0.6156], ["Ga", 0.8386, 0.671, 0.6177], ["Ga", 0.8317, 0.1648, 0.616], ["N", 0.1604, 0.668, 0.6029], ["N", 0.331, 0.0003, 0.6004], ["N", 0.1684, 0.17, 0.5992], ["N", 0.3359, 0.5004, 0.6009], ["N", 0.497, 0.8307, 0.6028], ["N", 0.5023, 0.3409, 0.6], ["N", 0.67, 0.6676, 0.6026], ["N", 0.8324, 0.0006, 0.6008], ["N", 0.6661, 0.1699, 0.6027], ["N", 0.834, 0.5042, 0.6015], ["N", 0.0008, 0.8358, 0.6015], ["N", 0.9984, 0.3332, 0.6018], ["Ga", 0.165, 0.6669, 0.5593], ["Ga", 0.3323, 0.9991, 0.5581], ["Ga", 0.1669, 0.1673, 0.5573], ["Ga", 0.3346, 0.4999, 0.5584], ["Ga", 0.4995, 0.8326, 0.559], ["Ga", 0.5011, 0.3355, 0.558], ["Ga", 0.6674, 0.666, 0.5593], ["Ga", 0.833, 0.0001, 0.5582], ["Ga", 0.6667, 0.1677, 0.5591], ["Ga", 0.8337, 0.5012, 0.559], ["Ga", 1.0, 0.8327, 0.5588], ["Ga", 0.9996, 0.3336, 0.5587], ["N", 0.0, 0.5, 0.5443], ["N", 0.1667, 0.8333, 0.5443], ["N", 0.0, 0.0, 0.5443], ["N", 0.1667, 0.3333, 0.5443], ["N", 0.3333, 0.6667, 0.5443], ["N", 0.3333, 0.1667, 0.5443], ["N", 0.5, 0.5, 0.5443], ["N", 0.6667, 0.8333, 0.5443], ["N", 0.5, 0.0, 0.5443], ["N", 0.6667, 0.3333, 0.5443], ["N", 0.8333, 0.6667, 0.5443], ["N", 0.8333, 0.1667, 0.5443], ["Ga", 0.0, 0.5, 0.5014], ["Ga", 0.1667, 0.8333, 0.5014], ["Ga", 0.0, 0.0, 0.5014], ["Ga", 0.1667, 0.3333, 0.5014], ["Ga", 0.3333, 0.6667, 0.5014], ["Ga", 0.3333, 0.1667, 0.5014], ["Ga", 0.5, 0.5, 0.5014], ["Ga", 0.6667, 0.8333, 0.5014], ["Ga", 0.5, 0.0, 0.5014], ["Ga", 0.6667, 0.3333, 0.5014], ["Ga", 0.8333, 0.6667, 0.5014], ["Ga", 0.8333, 0.1667, 0.5014], ["N", 0.1667, 0.6667, 0.4874], ["N", 0.3333, 1.0, 0.4874], ["N", 0.1667, 0.1667, 0.4874], ["N", 0.3333, 0.5, 0.4874], ["N", 0.5, 0.8333, 0.4874], ["N", 0.5, 0.3333, 0.4874], ["N", 0.6667, 0.6667, 0.4874], ["N", 0.8333, 1.0, 0.4874], ["N", 0.6667, 0.1667, 0.4874], ["N", 0.8333, 0.5, 0.4874], ["N", 0.0, 0.8333, 0.4874], ["N", 1.0, 0.3333, 0.4874], ["Ga", 0.1667, 0.6667, 0.4445], ["Ga", 0.3333, 1.0, 0.4445], ["Ga", 0.1667, 0.1667, 0.4445], ["Ga", 0.3333, 0.5, 0.4445], ["Ga", 0.5, 0.8333, 0.4445], ["Ga", 0.5, 0.3333, 0.4445], ["Ga", 0.6667, 0.6667, 0.4445], ["Ga", 0.8333, 1.0, 0.4445], ["Ga", 0.6667, 0.1667, 0.4445], ["Ga", 0.8333, 0.5, 0.4445], ["Ga", 0.0, 0.8333, 0.4445], ["Ga", 1.0, 0.3333, 0.4445], ["N", 0.0, 0.5, 0.4304], ["N", 0.1667, 0.8333, 0.4304], ["N", 0.0, 0.0, 0.4304], ["N", 0.1667, 0.3333, 0.4304], ["N", 0.3333, 0.6667, 0.4304], ["N", 0.3333, 0.1667, 0.4304], ["N", 0.5, 0.5, 0.4304], ["N", 0.6667, 0.8333, 0.4304], ["N", 0.5, 0.0, 0.4304], ["N", 0.6667, 0.3333, 0.4304], ["N", 0.8333, 0.6667, 0.4304], ["N", 0.8333, 0.1667, 0.4304], ["Ga", 0.0, 0.5, 0.3875], ["Ga", 0.1667, 0.8333, 0.3875], ["Ga", 0.0, 0.0, 0.3875], ["Ga", 0.1667, 0.3333, 0.3875], ["Ga", 0.3333, 0.6667, 0.3875], ["Ga", 0.3333, 0.1667, 0.3875], ["Ga", 0.5, 0.5, 0.3875], ["Ga", 0.6667, 0.8333, 0.3875], ["Ga", 0.5, 0.0, 0.3875], ["Ga", 0.6667, 0.3333, 0.3875], ["Ga", 0.8333, 0.6667, 0.3875], ["Ga", 0.8333, 0.1667, 0.3875], ["N", 0.1667, 0.6667, 0.3735], ["N", 0.3333, 1.0, 0.3735], ["N", 0.1667, 0.1667, 0.3735], ["N", 0.3333, 0.5, 0.3735], ["N", 0.5, 0.8333, 0.3735], ["N", 0.5, 0.3333, 0.3735], ["N", 0.6667, 0.6667, 0.3735], ["N", 0.8333, 1.0, 0.3735], ["N", 0.6667, 0.1667, 0.3735], ["N", 0.8333, 0.5, 0.3735], ["N", 0.0, 0.8333, 0.3735], ["N", 1.0, 0.3333, 0.3735], ["H", 0.3333, 1.0, 0.3511], ["H", 0.1667, 0.1667, 0.3511], ["H", 0.3333, 0.5, 0.3511], ["H", 0.5, 0.8333, 0.3511], ["H", 0.6667, 0.6667, 0.3511], ["H", 0.6667, 0.1667, 0.3511], ["H", 0.8333, 0.5, 0.3511], ["H", 0.0, 0.8333, 0.3511], ["H", 1.0, 0.3333, 0.3511], ["Ga", 0.9945, 0.4928, 0.9977], ["Ga", 0.1659, 0.8295, 0.9984], ["Ga", 0.0065, 0.0005, 0.9998], ["Ga", 0.1707, 0.333, 0.0012], ["Ga", 0.3349, 0.6662, 0.0027], ["Ga", 0.337, 0.1657, 0.0005], ["Ga", 0.5025, 0.4982, 0.0031], ["Ga", 0.6663, 0.831, 0.999], ["Ga", 0.4956, 0.9932, 0.9983], ["Ga", 0.6657, 0.3312, 0.9998], ["Ga", 0.8327, 0.6676, 0.0003], ["Ga", 0.8306, 0.1627, 0.9983], ["N", 0.1623, 0.6621, 0.0131], ["N", 0.3299, 0.9958, 0.0135], ["N", 0.1697, 0.1661, 0.0144], ["N", 0.3352, 0.4992, 0.0154], ["N", 0.5029, 0.8324, 0.015], ["N", 0.5019, 0.3315, 0.0152], ["N", 0.6678, 0.6674, 0.0146], ["N", 0.8374, 0.9992, 0.0126], ["N", 0.6638, 0.1626, 0.0131], ["N", 0.8312, 0.5001, 0.0137], ["N", 0.0025, 0.8324, 0.0135], ["N", 0.0001, 0.3279, 0.0132], ["Ga", 0.165, 0.666, 0.0564], ["Ga", 0.3329, 0.999, 0.0564], ["Ga", 0.1671, 0.1666, 0.057], ["Ga", 0.3334, 0.4999, 0.0578], ["Ga", 0.5012, 0.8341, 0.057], ["Ga", 0.5006, 0.3327, 0.0575], ["Ga", 0.6674, 0.6677, 0.0572], ["Ga", 0.834, 0.0003, 0.0561], ["Ga", 0.6659, 0.1658, 0.0562], ["Ga", 0.8329, 0.5, 0.0564], ["Ga", 0.0008, 0.8333, 0.0566], ["Ga", 0.9996, 0.3325, 0.0563], ["N", 0.0, 0.5, 0.071], ["N", 0.1667, 0.8333, 0.071], ["N", 0.0, 0.0, 0.071], ["N", 0.1667, 0.3333, 0.071], ["N", 0.3333, 0.6667, 0.071], ["N", 0.3333, 0.1667, 0.071], ["N", 0.5, 0.5, 0.071], ["N", 0.6667, 0.8333, 0.071], ["N", 0.5, 0.0, 0.071], ["N", 0.6667, 0.3333, 0.071], ["N", 0.8333, 0.6667, 0.071], ["N", 0.8333, 0.1667, 0.071], ["Ga", 0.0, 0.5, 0.1139], ["Ga", 0.1667, 0.8333, 0.1139], ["Ga", 0.0, 0.0, 0.1139], ["Ga", 0.1667, 0.3333, 0.1139], ["Ga", 0.3333, 0.6667, 0.1139], ["Ga", 0.3333, 0.1667, 0.1139], ["Ga", 0.5, 0.5, 0.1139], ["Ga", 0.6667, 0.8333, 0.1139], ["Ga", 0.5, 0.0, 0.1139], ["Ga", 0.6667, 0.3333, 0.1139], ["Ga", 0.8333, 0.6667, 0.1139], ["Ga", 0.8333, 0.1667, 0.1139], ["N", 0.1667, 0.6667, 0.128], ["N", 0.3333, 1.0, 0.128], ["N", 0.1667, 0.1667, 0.128], ["N", 0.3333, 0.5, 0.128], ["N", 0.5, 0.8333, 0.128], ["N", 0.5, 0.3333, 0.128], ["N", 0.6667, 0.6667, 0.128], ["N", 0.8333, 1.0, 0.128], ["N", 0.6667, 0.1667, 0.128], ["N", 0.8333, 0.5, 0.128], ["N", 0.0, 0.8333, 0.128], ["N", 1.0, 0.3333, 0.128], ["Ga", 0.1667, 0.6667, 0.1709], ["Ga", 0.3333, 1.0, 0.1709], ["Ga", 0.1667, 0.1667, 0.1709], ["Ga", 0.3333, 0.5, 0.1709], ["Ga", 0.5, 0.8333, 0.1709], ["Ga", 0.5, 0.3333, 0.1709], ["Ga", 0.6667, 0.6667, 0.1709], ["Ga", 0.8333, 1.0, 0.1709], ["Ga", 0.6667, 0.1667, 0.1709], ["Ga", 0.8333, 0.5, 0.1709], ["Ga", 0.0, 0.8333, 0.1709], ["Ga", 1.0, 0.3333, 0.1709], ["N", 0.0, 0.5, 0.1849], ["N", 0.1667, 0.8333, 0.1849], ["N", 0.0, 0.0, 0.1849], ["N", 0.1667, 0.3333, 0.1849], ["N", 0.3333, 0.6667, 0.1849], ["N", 0.3333, 0.1667, 0.1849], ["N", 0.5, 0.5, 0.1849], ["N", 0.6667, 0.8333, 0.1849], ["N", 0.5, 0.0, 0.1849], ["N", 0.6667, 0.3333, 0.1849], ["N", 0.8333, 0.6667, 0.1849], ["N", 0.8333, 0.1667, 0.1849], ["Ga", 0.0, 0.5, 0.2278], ["Ga", 0.1667, 0.8333, 0.2278], ["Ga", 0.0, 0.0, 0.2278], ["Ga", 0.1667, 0.3333, 0.2278], ["Ga", 0.3333, 0.6667, 0.2278], ["Ga", 0.3333, 0.1667, 0.2278], ["Ga", 0.5, 0.5, 0.2278], ["Ga", 0.6667, 0.8333, 0.2278], ["Ga", 0.5, 0.0, 0.2278], ["Ga", 0.6667, 0.3333, 0.2278], ["Ga", 0.8333, 0.6667, 0.2278], ["Ga", 0.8333, 0.1667, 0.2278], ["N", 0.1667, 0.6667, 0.2419], ["N", 0.3333, 1.0, 0.2419], ["N", 0.1667, 0.1667, 0.2419], ["N", 0.3333, 0.5, 0.2419], ["N", 0.5, 0.8333, 0.2419], ["N", 0.5, 0.3333, 0.2419], ["N", 0.6667, 0.6667, 0.2419], ["N", 0.8333, 1.0, 0.2419], ["N", 0.6667, 0.1667, 0.2419], ["N", 0.8333, 0.5, 0.2419], ["N", 0.0, 0.8333, 0.2419], ["N", 1.0, 0.3333, 0.2419], ["H", 0.3333, 1.0, 0.2642], ["H", 0.1667, 0.1667, 0.2642], ["H", 0.3333, 0.5, 0.2642], ["H", 0.5, 0.8333, 0.2642], ["H", 0.6667, 0.6667, 0.2642], ["H", 0.6667, 0.1667, 0.2642], ["H", 0.8333, 0.5, 0.2642], ["H", 0.0, 0.8333, 0.2642], ["H", 1.0, 0.3333, 0.2642], ["O", 0.2287, 0.6514, 0.738], ["O", 0.4517, 0.9415, 0.9606], ["O", 0.85, 0.9594, 0.9164], ["Ti", 0.5423, 0.7011, 0.7818], ["Ti", 0.2039, 0.9147, 0.8719], ["Al", 0.3958, 0.6397, 0.8934], ["Al", 0.8021, 0.3113, 0.9432], ["O", 0.0629, 0.0115, 0.9594], ["O", 0.0348, 0.0008, 0.8036], ["O", 0.5184, 0.8355, 0.7592], ["Ti", 0.8498, 0.6478, 0.7768], ["Al", 0.7242, 0.9817, 0.9367], ["O", 0.7999, 0.9864, 0.754], ["Al", 0.26, 0.1867, 0.7272], ["O", 0.3131, 0.3154, 0.6961], ["O", 0.4619, 0.9948, 0.6541], ["O", 0.336, 0.8707, 0.8494], ["Ti", 0.3476, 0.9957, 0.681], ["Al", 0.5791, 0.7138, 0.8423], ["O", 0.1075, 0.1911, 0.7409], ["O", 0.2248, 0.3454, 0.9614], ["O", 0.378, 0.4881, 0.8705], ["O", 0.8966, 0.902, 0.6984], ["O", 0.2762, 0.2679, 0.804], ["O", 0.6922, 0.4806, 0.7646], ["Ti", 0.5945, 0.2558, 0.8349], ["O", 0.5041, 0.775, 0.8678], ["O", 0.8546, 0.1138, 0.869], ["O", 0.5059, 0.4954, 0.9619], ["O", 0.6226, 0.1488, 0.7468], ["O", 0.0361, 0.025, 0.6527], ["O", 0.5198, 0.6457, 0.9196], ["Al", 0.368, 0.2259, 0.7807], ["O", 0.6484, 0.3845, 0.654], ["Al", 0.1098, 0.9384, 0.7756], ["Al", 0.1937, 0.1742, 0.6695], ["O", 0.0894, 0.207, 0.9108], ["O", 0.6292, 0.0052, 0.9072], ["O", 0.3739, 0.8905, 0.7083], ["Ti", 0.4078, 0.7646, 0.7255], ["O", 0.9607, 0.8146, 0.756], ["O", 0.1839, 0.0445, 0.6971], ["Al", 0.3628, 0.5226, 0.9455], ["Ti", 0.0163, 0.8505, 0.9367], ["O", 0.6255, 0.4202, 0.7068], ["Al", 0.1691, 0.1402, 0.8273], ["O", 0.6728, 0.8325, 0.959], ["O", 0.9558, 0.5605, 0.768], ["O", 0.3255, 0.6496, 0.9623], ["Ti", 0.8494, 0.6749, 0.8657], ["Ti", 0.2122, 0.2015, 0.9373], ["Al", 0.5114, 0.3453, 0.9421], ["O", 0.7029, 0.8321, 0.8162], ["O", 0.922, 0.4357, 0.6555], ["O", 0.2393, 0.0339, 0.8418], ["O", 0.1631, 0.3093, 0.6542], ["O", 0.7894, 0.1438, 0.9577], ["O", 0.0962, 0.4582, 0.8709], ["O", 0.4571, 0.6225, 0.8144], ["O", 0.4656, 0.1739, 0.6974], ["Ti", 0.578, 0.508, 0.7408], ["Ti", 0.694, 0.6638, 0.9305], ["O", 0.1532, 0.8057, 0.9549], ["O", 0.8382, 0.7084, 0.9601], ["Al", 0.7369, 0.1566, 0.8847], ["O", 0.7078, 0.7072, 0.765], ["O", 0.4119, 0.6372, 0.6979], ["O", 0.7977, 0.299, 0.9062], ["Ti", 0.6558, 0.0441, 0.772], ["O", 0.9206, 0.8909, 0.8582], ["Al", 0.8769, 0.8738, 0.8203], ["O", 0.4527, 0.5643, 0.7551], ["Ti", 0.1823, 0.368, 0.8818], ["Ti", 0.0448, 0.5353, 0.7328], ["Al", 0.4883, 0.3425, 0.6763], ["O", 0.3494, 0.2004, 0.6514], ["O", 0.857, 0.7217, 0.9071], ["O", 0.4295, 0.3148, 0.747], ["O", 0.7422, 0.3521, 0.8104], ["O", 0.3614, 0.1946, 0.9606], ["O", 0.8811, 0.6874, 0.6589], ["Ti", 0.9555, 0.0475, 0.8839], ["Ti", 0.8194, 0.5007, 0.6792], ["O", 0.3557, 0.9902, 0.8967], ["Ti", 0.2503, 0.4732, 0.6801], ["O", 0.1064, 0.9519, 0.9051], ["O", 0.7835, 0.3219, 0.6999], ["O", 0.6861, 0.8339, 0.6559], ["O", 0.5301, 0.9868, 0.8016], ["Al", 0.6218, 0.2563, 0.7182], ["O", 0.3481, 0.7647, 0.908], ["O", 0.6006, 0.121, 0.8591], ["O", 0.8336, 0.1821, 0.7853], ["O", 0.9873, 0.3668, 0.7522], ["O", 0.8406, 0.5122, 0.8623], ["O", 0.6527, 0.8702, 0.7068], ["O", 0.8312, 0.1399, 0.6564], ["O", 0.2574, 0.4928, 0.9144], ["Al", 0.7947, 0.9899, 0.6816], ["O", 0.0826, 0.4259, 0.698], ["O", 0.6549, 0.626, 0.863], ["O", 0.9452, 0.4441, 0.9606], ["O", 0.5307, 0.3395, 0.8571], ["O", 0.5014, 0.5194, 0.6593], ["O", 0.8871, 0.1476, 0.7065], ["O", 0.2502, 0.0774, 0.7581], ["Al", 0.0226, 0.883, 0.6755], ["O", 0.1214, 0.1965, 0.8584], ["Ti", 0.3592, 0.966, 0.8144], ["Al", 0.516, 0.4538, 0.8813], ["Al", 0.0141, 0.5437, 0.8549], ["Ti", 0.9014, 0.3853, 0.7912], ["O", 0.0167, 0.4802, 0.8192], ["Al", 0.9085, 0.2909, 0.682], ["Ti", 0.9462, 0.1783, 0.7458], ["O", 0.3714, 0.3074, 0.9141], ["O", 0.1686, 0.8706, 0.6584], ["O", 0.6246, 0.4823, 0.9148], ["O", 0.6508, 0.3227, 0.9584], ["O", 0.2097, 0.8716, 0.7928], ["O", 0.9531, 0.5952, 0.7077], ["O", 0.8668, 0.7058, 0.8153], ["Al", 0.317, 0.7952, 0.9445], ["Al", 0.5827, 0.6932, 0.682], ["O", 0.258, 0.5858, 0.6519], ["Ti", 0.7794, 0.8347, 0.7312], ["Ti", 0.4653, 0.9237, 0.8825], ["O", 0.4548, 0.1683, 0.8057], ["O", 0.0666, 0.7259, 0.8649], ["O", 0.6666, 0.6556, 0.7113]]}, "definitions": "The barrier for holes is the channel's valence edge less the insulator's, and that for electrons is the insulator's conduction edge less the channel's. By our own rule, the glass's valence edge passes over one filled level for every 20 anions, which in oxides usually puts it 0.2 to 0.7 eV under the highest, and with nitrogen can put it further. Its conduction edge passes over up to as many empty levels that are spread over fewer than ten atoms.", "run_times": ["r²SCAN and HSE06 on the channel's crystal (4 atoms): 11 s on 16 vCPUs (Intel Xeon).", "melt, quench and vibrations of the glass with PET-MAD, 6 runs (110 atoms): 818 to 1,363 s each on 4 vCPUs (Intel Xeon).", "r²SCAN relaxation of the glass in the DFT code, 6 runs (110 atoms): 114 to 442 s each on 16 vCPUs (AMD EPYC, Intel Xeon).", "levels of the glass in the DFT code, once with HSE06 and twice with dielectric-dependent PBE0, 6 runs (110 atoms): 258 to 387 s each on 16 vCPUs (AMD EPYC, Intel Xeon).", "melt and quench of the insulator on the channel with PET-MAD, 10 runs (298 atoms): 894 to 2,779 s each on 16 vCPUs (AMD EPYC, Intel Xeon).", "r²SCAN relaxation of the stack in the DFT code, 10 runs (388 atoms): 297 to 1,218 s each on 16 vCPUs (AMD EPYC, Intel Xeon)."]}